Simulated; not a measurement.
{"formula": "Ba2PtZrO6", "space_group": "Fm-3m", "property": "point defect", "of": {"defect": "Zr on Pt's site"}, "method": {"name": "r²SCAN supercell at one k-point, searched from several starting structures in PBEsol, corrected for its size, and set against HSE06's band edges", "program": "VASP 6.6.1, with our DFT code for the band edges and the permittivity, and pydefect 0.10.1 for the correction"}, "notes": ["Where Zr has a partly filled d or f shell, its levels are less sure, since r²SCAN misplaces such a shell.", "An electron that might trap itself beside it wasn't sought. Only the nearest neighbours are listed, so longer bonds may be left out. In such a compound of Pt, HSE06's gap may be too wide as well as too narrow, and the levels' depths err with it. The edges' error also passes into the formation energies of charged states, and of those with a shallow or localised carrier.", "The remaining notes are on the crystal's structure and ground state.", "In our tests on compounds of Rh, Ir, Pd, Pt or Au with oxygen or a halogen, the gap in r²SCAN was typically 30 to 50% narrower than HSE06's, which may itself be too wide.", "With spin–orbit coupling a gap in r²SCAN is usually too narrow, so it needn't be nearer the real one than the gap without."], "caution": "Some of these results are doubtful; see the notes after them.", "values": {"host_band_gap_eV": 3.31, "stable_charges": [0], "transition_levels": [], "formation_energy_with_fermi_level_at_valence_band_top_eV": {"0": -0.09}, "formation_energy_with_fermi_level_in_mid_gap_eV": -0.09, "growth_for_these_energies": {"favours_the_defect": "most", "chemical_potentials_from_elements_at_0_K_eV": {"Zr": -9.1, "Pt": 0.0}, "in_equilibrium_with": ["solid BaZrO₃ from the Materials Project"]}, "opposite_growth": {"chemical_potentials_from_elements_at_0_K_eV": {"Zr": -9.24, "Pt": 0.0}, "in_equilibrium_with": ["solid Ba₃Pt₂ZrO₉ (structure by analogy)"], "adds_to_formation_energy_eV": 0.14}}, "structure": {"cell": {"a": 8.211}, "sites": [["Ba", "8c", 0.25, 0.25, 0.25], ["Pt", "4a", 0, 0, 0], ["Zr", "4b", 0.5, 0.5, 0.5], ["O", "24e", 0.2464, 0, 0]], "relaxed_in": "r²SCAN", "starting_structure": "a calculated one from the Alexandria database"}, "ground_state": {"method": "r²SCAN", "program": "our DFT code", "energy_above_hull_meV_per_atom": 0, "magnetic_order": "none"}, "notes_on_the_results": {"notes": ["Charges from +2 to −2 were calculated, in a supercell of 60 atoms whose images lie 10.1 Å apart. There, at one mean-value k-point, away from Γ, VASP relaxed 15 defect structures with PBEsol, and then, with r²SCAN, the best at each charge that the defect held. A relaxation stops, often at its first step in the second functional, once it is predicted to gain under 4 meV more in the first or 8 meV in the second, and that gain is counted. One that runs out of steps may have up to 50 meV left. The size correction (after Kumagai and Oba) uses a static permittivity of 19.7.", "Aligned by the mean electrostatic potential, HSE06's valence-band top lies 0.90 eV below r²SCAN's, and its conduction-band bottom 0.47 eV above r²SCAN's, whose gap is 1.95 eV with the supercell's settings. These values leave out spin–orbit coupling, which narrows the ground state's gap by 0.12 eV. Unless it is said below, a deep level stays put while those edges move, so its depth changes by that edge's shift.", "At a charge of 0, it has 6 O at 2.08 Å, where Pt had 6 O at 2.02 Å. At a charge of +1 the defect has the localised hole. 40% of its orbital is on one Pt, with 31% in all on four O nearby. The Pt's 6 bonds to O, of 2.02 Å, shorten by between 0.00 and 0.04 Å.", "The following capture's numbers are only for information, and aren't settled, since the energy of one of its two charges isn't. At a charge of +1 the defect can capture an electron from the conduction-band bottom, which frees 3.12 eV. The atoms then move, by 1.0 amu^½ Å in mass-weighted distance, and give 0.37 eV to phonons, so the emission peaks at 2.76 eV. Of that relaxation, 0.16 eV is the correction for the cell's size, mostly for the ions' polarisation beyond it. The motion and its forces are only those within the cell. By the forces that set off that motion, the phonons' mean energy is 79 meV, and so the Huang–Rhys factor is 4.7. That makes the band 0.40 eV wide at half its height in the cold, and 0.42 eV at 300 K. The two states' parabolas cross 5.2 eV up, which is the classical barrier to capture without light. Any error in HSE06's gap passes into these energies.", "A hole traps itself beside it by 0.19 eV, and in the perfect crystal by perhaps 0.27 eV, so the defect hardly binds it, and the energy and levels at a charge of +1 aren't counted.", "These numbers aren't settled, and are only for information. With the Fermi level at the valence-band top, the formation energy came out at 1.59 eV at a charge of +2 and −0.28 eV at +1. A localised carrier's energy is from an orbital of the distorted cell without it, and moves with its band edge from r²SCAN to HSE06. Counted from the valence-band top, the runs put the level (+1/0) at 0.19 eV.", "O₂ is taken as no richer than at 1000 K and 1 bar, and all else is at 0 K. When neutral it costs about nothing, so it mixes freely with the host."], "on_the_method": {"known_error": "This sort of defect wasn't checked systematically, but donors' levels deeper than 0.1 eV were 0.4 eV from measured ones on average, and anion vacancies' 0.6 eV; formation energies were 0.5 eV off for Schottky and Frenkel pairs, nearly all in halides, and a like calculation of neutral oxygen vacancies was 0.8 eV off."}}, "run_times": {"this_property": ["Our DFT code, HSE06 single point (10 atoms, 4×4×4 k-mesh): 10 s on 16 vCPUs (AMD EPYC).", "Our DFT code, r²SCAN single point with band energies (10 atoms, 5×5×5 k-mesh, bands at 4 k-points): 10 s on 4 vCPUs (Intel Xeon).", "Our DFT code, r²SCAN DFPT Γ-point phonons, permittivity and Born charges with their ground state (10 atoms, 5×5×5 k-mesh, further k-points of its own for the field's response): 25 s on 16 vCPUs (AMD EPYC).", "pydefect, finite-size charge corrections, 16 runs: 2 to 4 s each on 4 vCPUs (AMD EPYC), summing to 41 s.", "Its runs, timed or not, include those on the perfect crystal, and any on an element, but not those behind its hull of competing phases."]}}